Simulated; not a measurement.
{"formula": "BaCo2Ge2", "space_group": "Fddd", "property": "band gap", "method": {"name": "HSE06, without phonons or spin–orbit coupling", "program": "dft", "known_error": "In our tests HSE06 closed several narrow gaps, of up to 0.3 eV, and an optical one of 0.75 eV. A zero can also be false where the real crystal has a lower symmetry."}, "notes": ["The remaining notes are on the crystal's structure and ground state.", "r²SCAN puts the magnetic metals Cr, Fe and Co too low in energy beside many of their compounds, so one that has been made can seem unstable, most of all where that element is among its competing phases.", "r²SCAN can give a metal moments that are too large, or that the real one lacks, and can choose the wrong order."], "structure": {"origin_choice": 2, "cell": {"a": 6.388, "b": 10.47, "c": 11.808}, "sites": [["Ba", "8a", 0.125, 0.125, 0.125], ["Co", "16g", 0.125, 0.125, 0.5038], ["Ge", "16f", 0.125, 0.4486, 0.125]], "relaxed_in": "r²SCAN", "starting_structure": "a calculated one from the Alexandria database"}, "values": {"band_gap_eV": 0.0}, "ground_state": {"method": "r²SCAN", "program": "dft", "energy_above_hull_meV_per_atom": 93, "band_gap_eV": 0.0, "magnetic_order": "antiferromagnetic"}, "notes_on_the_results": {"notes": ["The remaining notes are on the crystal's structure and ground state.", "Another structure of this formula, one from the Materials Project in space group I4/mmm, lies 40 meV per atom below the crystal."]}, "run_times": {"this_property": ["HSE06 single point with band energies (10 atoms, 105 k-points, bands at 8 k-points, spin-polarised): 4.1 min on 16 vCPUs (Intel Xeon).", "HSE06 single point (10 atoms, 105 k-points, spin-polarised): 87 s on 16 vCPUs (Intel Xeon).", "Together these used 89 vCPU-minutes."]}}